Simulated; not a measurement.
{"material": "amorphous SiO₂/largely crystalline HfO₂ with an oxide layer of 75% Gd and 25% B", "family": "dipole layers between amorphous silica and largely crystalline hafnia", "design": {"dopant": "B", "codopant": "Gd", "share": 75}, "added_cations_1e14_per_cm2": {"B": 1.81, "Gd": 5.44}, "method": "Learned potentials made this structure. NEP89 quenched the two films, and PET-MAD relaxed them, and then, with every mass set to 25 u, melted the middle of the stack at 5000 K, held it at 3200 K for 4.5 ps, cooled it to 1400 K in 9 ps and then to 100 K, and relaxed it. r²SCAN in VASP at 420 eV (PAW, Γ point, dipole correction) then relaxed it for up to 12 steps, towards 0.12 eV/Å. Atoms tagged 0 stayed where the potentials put them, and those tagged 2 moved as one body. A threshold shift is the vacuum step of a blank, which is the same stack with a layer of HfO₂, less this stack's. The learned potential is poor for open 4f shells, so it melted Y in place of Gd, and only the DFT relaxation tells the two apart. There Gd is trivalent, with its 4f electrons held in the core, so their levels are left out of the gap. Our DFT code has no PAW file of Eu, Gd or Yb with 4f in the core, so VASP calculated these cells. The undoped ones are our DFT code's.", "check_against_measurements": "This method missed its check: for six elements, differences between mean shifts were 0.32 V off, where 0.25 was allowed and predicting no change gives 0.44. That supports a large change's direction, and not its size. The other quantities are unchecked. No measured shift was compared for B. Measured with Gd alone, in other stacks: about −0.35 V from a cap of unknown dose, though +0.11 V without the gate's silicon overlayer (Caraveo-Frescas et al., Applied Physics Letters, 2012).", "limits": "There is no silicon channel, gate metal or fixed charge, and the layer was put at the interface by hand. The potentials have no explicit long-range electrostatics. PET-MAD's energies favour large dipoles more than r²SCAN's do, so it probably exaggerates differences between layers. The slab's free faces can set its gap. The melt's height is fixed by an assumed volume for each oxide, which the added thickness mostly repeats.", "note": "This is one small glass. Its step scatters from glass to glass by 0.6 to 1.2 V, depending on the layer, so only the mean of many is a prediction. A state's shares are of its weight inside VASP's PAW spheres, and another division would give other shares.", "zero_of_the_shifts": "The blank only adds HfO₂ to HfO₂, which should shift nothing, yet its vacuum step lies 0.26 ± 0.05 V from that of the stack with no layer, for an unknown cause. So the zero of these shifts is unsure by about that much, and those from the blank were mostly more negative than the measured ones.", "threshold_shift_of_all_cells_V": {"mean": -0.361, "standard_error": 0.087, "cells": 128, "mean_from_the_stack_with_no_layer": -0.096}, "r2SCAN": {"vacuum_step_hafnia_less_silica_eV": 0.152, "slab_gap_eV": 3.969, "highest_filled_state_shares": {"O": 0.95, "Si": 0.0, "Hf": 0.05, "Gd": 0.0, "B": 0.0}, "lowest_empty_state_shares": {"O": 0.34, "Si": 0.14, "Hf": 0.31, "Gd": 0.21, "B": 0.0}, "threshold_shift_V": -1.159, "largest_force_left_eV_per_angstrom": 0.147, "dopants": {"B": {"effective_coordination_number": 2.92, "oxygen_bond_angstrom": 1.374, "share_of_its_oxygens_on_Si": 0.17, "share_of_its_oxygens_on_Hf": 0.67}, "Gd": {"effective_coordination_number": 6.0, "oxygen_bond_angstrom": 2.348, "share_of_its_oxygens_on_Si": 0.46, "share_of_its_oxygens_on_Hf": 0.61}}, "Si_O_Si_bridges": 43, "oxygens_on_one_Si": 10, "O_O_bonds": 0}, "structure_from_the_learned_potentials": {"cell_angstrom": [10.5, 10.5, 29.0], "elements": "O Si O Si O O O O O O Si O Si O O O O Si O Si O O O Si O O Si O O O O Si Si Si O O Si O Si O O O O O O O Si Si Si O Si O Si Si O Si O O O O Si O Si Si O O O O O O Si O O Hf O O Hf Hf Hf Hf O Hf O O Hf O Hf Hf Hf Hf O Hf O O O Hf O O Hf Hf O O O O O O O O O O O Hf Hf O O O O O Hf O Hf Hf O Hf Hf O O O Hf O O O O O O O Hf O O O O O O O O O O Gd B O Gd Gd O O Gd B O Gd O O O Gd O O", "tags": "01110011101001001010010001100110000011100011000111010000011110111111101121121222211212222111122112211222212212121121222121121112222112111112121111111111111111111111", "positions_angstrom": [[3.092, 1.121, 7.584], [10.024, 9.009, 11.185], [5.315, 6.344, 9.663], [5.596, 7.85, 10.255], [2.183, 6.984, 5.793], [3.866, 6.94, 7.834], [1.433, 2.006, 9.765], [9.994, 8.386, 9.683], [0.211, 10.489, 11.254], [9.058, 6.115, 8.502], [3.401, 10.116, 10.585], [5.565, 9.463, 7.426], [1.804, 0.98, 8.55], [0.053, 6.045, 10.633], [3.583, 2.873, 5.77], [0.832, 9.074, 6.432], [9.409, 1.855, 10.106], [8.568, 6.41, 6.992], [2.222, 10.133, 9.44], [7.041, 9.083, 7.987], [3.903, 4.361, 8.067], [6.432, 0.723, 14.301], [1.005, 6.893, 8.105], [4.42, 4.039, 6.553], [9.868, 6.897, 6.102], [6.314, 7.504, 11.676], [5.813, 1.093, 10.841], [9.535, 0.22, 5.423], [8.294, 2.97, 8.053], [7.957, 2.629, 13.114], [4.21, 8.684, 10.437], [8.001, 0.454, 5.956], [0.483, 0.132, 6.158], [3.167, 1.306, 5.979], [6.786, 10.088, 5.218], [8.024, 4.979, 6.369], [3.183, 5.083, 11.822], [6.632, 4.916, 12.656], [7.044, 3.476, 12.086], [7.524, 7.674, 7.234], [7.779, 2.079, 5.778], [0.487, 0.898, 7.605], [6.768, 8.727, 9.527], [9.997, 5.894, 13.321], [7.997, 10.326, 7.485], [5.934, 3.531, 6.76], [3.774, 6.914, 6.189], [8.075, 2.52, 9.574], [0.281, 1.604, 10.851], [2.928, 10.474, 12.115], [7.532, 3.424, 6.701], [4.309, 6.039, 12.463], [3.947, 5.738, 8.94], [5.308, 9.598, 5.829], [4.627, 8.132, 5.478], [0.841, 7.464, 6.581], [4.285, 0.281, 5.411], [6.897, 1.41, 9.693], [5.996, 10.435, 11.911], [8.678, 8.933, 11.976], [7.873, 1.497, 14.339], [4.343, 5.45, 5.725], [10.307, 6.843, 9.234], [5.861, 6.334, 12.726], [7.718, 3.712, 10.629], [1.804, 5.705, 12.507], [3.169, 3.602, 12.407], [3.01, 5.39, 10.222], [5.724, 2.498, 11.8], [1.712, 0.873, 5.347], [0.451, 6.512, 12.144], [4.384, 0.858, 10.136], [3.76, 3.178, 21.775], [9.441, 9.029, 16.334], [7.34, 6.603, 17.886], [8.96, 8.424, 23.73], [6.791, 6.616, 16.012], [10.257, 3.173, 23.358], [2.346, 8.426, 22.257], [5.009, 3.174, 23.359], [6.48, 10.174, 21.967], [9.305, 3.744, 19.703], [3.114, 9.936, 15.122], [9.009, 6.673, 21.772], [9.054, 10.096, 19.464], [8.96, 1.426, 23.729], [10.257, 6.673, 23.357], [10.258, 10.173, 23.358], [7.594, 1.424, 22.254], [2.297, 10.178, 19.154], [2.057, 8.314, 20.054], [3.262, 3.025, 19.456], [2.29, 1.85, 14.275], [9.009, 10.172, 21.772], [3.711, 8.426, 23.733], [3.745, 5.647, 16.527], [0.538, 2.863, 15.793], [3.71, 4.93, 23.734], [2.344, 4.927, 22.258], [1.563, 6.48, 19.423], [9.155, 0.303, 17.444], [0.901, 4.924, 23.78], [3.71, 1.427, 23.732], [8.96, 4.925, 23.73], [1.232, 6.676, 21.969], [4.374, 9.779, 18.999], [9.011, 3.174, 21.771], [6.154, 8.423, 23.778], [2.542, 1.387, 20.246], [6.482, 3.173, 21.969], [0.388, 10.496, 19.493], [5.008, 10.173, 23.359], [2.676, 2.62, 16.212], [8.207, 3.271, 18.103], [6.153, 1.423, 23.78], [9.543, 8.301, 18.23], [1.231, 3.174, 21.97], [1.232, 10.176, 21.97], [7.595, 4.924, 22.254], [0.176, 2.796, 18.667], [2.344, 1.425, 22.258], [8.433, 6.811, 19.421], [4.841, 7.419, 16.451], [7.594, 8.424, 22.255], [5.776, 0.594, 19.53], [2.337, 6.432, 17.689], [2.669, 4.581, 15.25], [3.76, 10.175, 21.774], [5.008, 6.673, 23.358], [6.481, 6.673, 21.967], [3.76, 6.677, 21.774], [7.763, 5.015, 20.16], [3.615, 3.929, 17.635], [0.902, 8.424, 23.782], [10.19, 5.631, 19.339], [2.37, 9.335, 17.269], [9.62, 2.227, 17.042], [2.695, 1.493, 17.837], [2.422, 4.82, 20.099], [0.902, 1.423, 23.782], [5.685, 4.916, 16.223], [6.153, 4.923, 23.78], [5.164, 2.449, 19.294], [7.751, 8.578, 20.125], [6.193, 0.568, 17.652], [8.451, 5.826, 15.134], [7.588, 8.649, 15.728], [4.332, 1.471, 13.501], [9.497, 6.444, 14.571], [0.627, 8.127, 12.098], [4.68, 9.554, 16.815], [1.223, 3.753, 13.72], [6.164, 7.165, 14.052], [0.47, 2.226, 12.307], [6.136, 2.86, 17.044], [2.072, 9.714, 15.988], [4.538, 2.171, 15.6], [1.088, 0.215, 13.494], [7.976, 2.364, 15.71], [0.765, 9.919, 15.592], [10.102, 7.541, 15.08], [7.158, 9.23, 13.385], [9.023, 0.342, 14.201], [7.73, 1.106, 20.053]]}, "structure_after_r2SCAN": {"cell_angstrom": [10.5, 10.5, 29.0], "elements": "O Si O Si O O O O O O Si O Si O O O O Si O Si O O O Si O O Si O O O O Si Si Si O O Si O Si O O O O O O O Si Si Si O Si O Si Si O Si O O O O Si O Si Si O O O O O O Si O O Hf O O Hf Hf Hf Hf O Hf O O Hf O Hf Hf Hf Hf O Hf O O O Hf O O Hf Hf O O O O O O O O O O O Hf Hf O O O O O Hf O Hf Hf O Hf Hf O O O Hf O O O O O O O Hf O O O O O O O O O O Gd B O Gd Gd O O Gd B O Gd O O O Gd O O", "tags": "01110011101001001010010001100110000011100011000111010000011110111111101121121222211212222111122112211222212212121121222121121112222112111112121111111111111111111111", "positions_angstrom": [[3.092, 1.121, 7.584], [10.058, 9.137, 11.082], [5.35, 6.309, 9.624], [5.633, 7.804, 10.25], [2.183, 6.984, 5.793], [3.866, 6.94, 7.834], [1.521, 2.052, 9.741], [9.983, 8.438, 9.608], [0.292, 10.585, 11.148], [9.058, 6.115, 8.502], [3.442, 10.082, 10.538], [5.565, 9.463, 7.426], [1.804, 0.98, 8.55], [0.067, 6.116, 10.636], [3.583, 2.873, 5.77], [0.832, 9.074, 6.432], [9.503, 1.972, 10.047], [8.568, 6.41, 6.992], [2.25, 10.116, 9.402], [7.041, 9.083, 7.987], [3.903, 4.361, 8.067], [6.432, 0.708, 14.44], [1.005, 6.893, 8.105], [4.42, 4.039, 6.553], [9.868, 6.897, 6.102], [6.424, 7.432, 11.626], [5.836, 1.066, 10.864], [9.535, 0.22, 5.423], [8.294, 2.97, 8.053], [7.924, 2.512, 13.069], [4.239, 8.631, 10.448], [8.001, 0.454, 5.956], [0.483, 0.132, 6.158], [3.167, 1.306, 5.979], [6.786, 10.088, 5.218], [8.024, 4.979, 6.369], [3.206, 5.189, 11.829], [6.686, 4.872, 12.706], [7.03, 3.436, 12.083], [7.524, 7.674, 7.234], [7.779, 2.079, 5.778], [0.487, 0.898, 7.605], [6.772, 8.723, 9.52], [10.038, 6.111, 13.32], [7.997, 10.326, 7.485], [5.934, 3.531, 6.76], [3.774, 6.914, 6.189], [8.102, 2.524, 9.583], [0.348, 1.701, 10.826], [2.953, 10.492, 12.042], [7.532, 3.424, 6.701], [4.396, 6.072, 12.46], [3.947, 5.738, 8.94], [5.308, 9.598, 5.829], [4.627, 8.132, 5.478], [0.841, 7.464, 6.581], [4.285, 0.281, 5.411], [6.994, 1.35, 9.771], [5.96, 10.45, 11.995], [8.706, 9.182, 11.857], [7.833, 1.552, 14.428], [4.343, 5.45, 5.725], [10.297, 6.876, 9.224], [5.958, 6.319, 12.736], [7.707, 3.705, 10.631], [1.863, 5.901, 12.498], [3.125, 3.702, 12.364], [3.008, 5.475, 10.224], [5.692, 2.498, 11.767], [1.712, 0.873, 5.347], [0.495, 6.661, 12.116], [4.47, 0.776, 10.061], [3.935, 3.589, 21.653], [9.395, 9.471, 16.17], [7.317, 6.913, 17.944], [9.136, 8.835, 23.607], [6.861, 6.862, 16.069], [10.432, 3.584, 23.235], [2.521, 8.837, 22.134], [5.184, 3.585, 23.237], [6.656, 10.585, 21.845], [9.411, 4.144, 19.595], [3.259, 10.142, 14.918], [9.185, 7.084, 21.649], [9.21, 10.492, 19.331], [9.135, 1.837, 23.607], [10.432, 7.084, 23.235], [10.434, 10.584, 23.236], [7.77, 1.835, 22.132], [2.515, 10.531, 19.043], [2.29, 8.665, 19.94], [3.419, 3.371, 19.401], [2.292, 1.994, 14.307], [9.184, 10.583, 21.65], [3.887, 8.838, 23.61], [3.832, 5.921, 16.433], [0.622, 3.206, 15.767], [3.886, 5.341, 23.611], [2.52, 5.338, 22.136], [1.708, 6.849, 19.341], [9.298, 0.692, 17.332], [1.077, 5.335, 23.657], [3.886, 1.838, 23.61], [9.136, 5.336, 23.608], [1.407, 7.087, 21.846], [4.585, 10.112, 18.896], [9.186, 3.585, 21.649], [6.329, 8.834, 23.655], [2.641, 1.756, 20.146], [6.658, 3.584, 21.846], [0.576, 10.646, 19.316], [5.184, 10.584, 23.236], [2.774, 2.913, 16.159], [8.313, 3.756, 17.963], [6.328, 1.834, 23.658], [9.532, 8.664, 18.024], [1.407, 3.585, 21.848], [1.407, 10.587, 21.847], [7.771, 5.335, 22.132], [0.2, 3.048, 18.616], [2.519, 1.836, 22.136], [8.562, 7.217, 19.33], [4.929, 7.665, 16.343], [7.77, 8.835, 22.132], [5.971, 0.853, 19.54], [2.446, 6.722, 17.599], [2.786, 4.814, 15.168], [3.935, 10.586, 21.652], [5.183, 7.084, 23.235], [6.656, 7.084, 21.845], [3.936, 7.088, 21.651], [7.915, 5.415, 20.076], [3.774, 4.226, 17.57], [1.078, 8.835, 23.659], [10.321, 6.023, 19.228], [2.71, 9.72, 17.165], [9.669, 2.629, 16.968], [2.783, 1.862, 17.799], [2.573, 5.195, 19.985], [1.078, 1.834, 23.659], [5.764, 5.18, 16.149], [6.328, 5.334, 23.657], [5.288, 2.68, 19.262], [7.902, 9.009, 20.015], [6.482, 0.852, 17.685], [8.61, 6.133, 15.247], [7.462, 8.932, 15.827], [4.35, 1.416, 13.575], [9.458, 6.805, 14.463], [0.665, 8.266, 11.988], [5.046, 9.867, 16.675], [1.214, 3.903, 13.688], [6.326, 7.186, 14.021], [0.488, 2.288, 12.3], [6.186, 3.172, 17.091], [2.286, 9.93, 15.897], [4.609, 2.331, 15.6], [1.181, 0.253, 13.448], [7.972, 2.577, 15.666], [0.942, 9.996, 15.574], [9.799, 8.107, 14.64], [7.244, 9.235, 13.39], [9.02, 0.406, 14.413], [7.934, 1.543, 19.959]]}, "run_times": ["melt and quench of 2 cells with the learned potential PET-MAD, 64 runs (164 atoms): 2,567 to 9,556 s each on 4 vCPUs (AMD EPYC, Intel Xeon).", "r²SCAN relaxation in VASP, 128 runs (164 atoms): 756 to 5,720 s each on 16 vCPUs (AMD EPYC, Intel Xeon).", "HSE06 single point in VASP, 4 runs (164 atoms): 1,456 to 2,248 s each on 16 vCPUs (AMD EPYC, Intel Xeon)."]}